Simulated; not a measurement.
{"title": "K dissolved in NbC", "series": ["Guests in NbC, on the Nb site", "K in conducting carbides, on a metal's site"], "method": "Plane-wave PAW DFT in our DFT code, in a neutral periodic cell of the ideal crystal, of fixed size, at 0 K, with no zero-point energy or spin–orbit coupling. The learned potential PET-OMat-S 1.0 proposed starting structures, and gives none of the values. r²SCAN relaxed them with quicker settings: a 2×2×2 k-mesh, a smearing of 0.2 eV, coarser grids, larger cores for a host's late metals, and plane waves that fade out around 390 eV. r²SCAN's energies are single points at those structures, on a 5×5×5 mesh (interpolated from a coarser one) with that cutoff at 390 eV and a search for lower electronic and magnetic states, and are extrapolated from a smearing of 0.1 eV to none. PBEsol, RPBE and optB86b-vdW gave single points on the coarse mesh, with spin only where r²SCAN has moments and with those structures stretched to each one's own lattice, and take r²SCAN's correction for the mesh.", "definitions": "A solution energy is that of putting one guest atom in the crystal, and is positive where that costs energy. The guest comes from body-centred cubic K. A removed host atom goes to a reservoir at either of two limits. Each is where the host meets that pure element (body-centred cubic Nb; diamond) or, if that comes first, where the other element's vacancies cost nothing. Each method has its own limits, which are named as in r²SCAN. These are outer bounds, which ignore antisites, the host's other compounds and any that the guest would form. A relaxation volume is by how much the defect would swell a free crystal, from the cell's pressure. The strain energy is roughly what that swelling would take off the solution energy, and hasn't been taken off. A route's highest saddle includes the making of any vacancy, and so is its activation energy in equilibrium, along its easiest direction. Routes and sites that aren't listed aren't compared, and may be lower.", "known_errors": "These solution energies haven't been checked against measurements. In compounds, activation energies were on average 51% off the measured ones, and 9 of 10 were too high. That misses our mark for the values. In tests, a final mesh 1.6 times as dense moved 9 solution energies by 0.03 eV on average (0.9% of their size, and 0.06 eV at most). Cells of twice the size moved 15 solution energies by 0.05 eV on average (1.4% of their size, and 0.19 eV at most). VASP in our DFT code's place moved 9 solution energies by 0.01 eV on average (0.3% of their size, and 0.03 eV at most).", "doubts": ["Some of these results are doubtful; see the notes after them."], "host": {"name": "NbC", "structure": "rock salt", "space_group": "Fm-3m (225)", "r²SCAN lattice constants, Å": [4.482, 4.482, 4.482], "r²SCAN bulk modulus, GPa": 311, "supercell": "128 sites, at least 12.68 Å from their images", "formation energy, eV per atom": {"r²SCAN": -0.69, "PBEsol": -0.63, "RPBE": -0.61, "optB86b-vdW": -0.65}, "r²SCAN mean Bader charges, e": {"Nb": 1.85, "C": -1.85}, "r²SCAN chemical potentials, in eV from the pure elements'": {"Nb-rich (where C vacancies cost nothing)": {"Nb": -1.32, "C": -0.06}, "C-rich": {"Nb": -1.38, "C": 0.0}}}, "sites": {"on the Nb site": {"solution energy, eV": {"against pure Nb": {"r²SCAN": 7.02, "PBEsol": 7.27, "RPBE": 7.3, "optB86b-vdW": 6.9}, "Nb-rich (where C vacancies cost nothing)": {"r²SCAN": 5.7, "optB86b-vdW": 5.72}, "C-rich": {"r²SCAN": 5.63, "optB86b-vdW": 5.6}}, "agreement": "r²SCAN, PBEsol, RPBE and optB86b-vdW put its value against pure Nb from 6.90 to 7.30 eV, a spread of 6% of r²SCAN's value.", "in r²SCAN": {"guest's nearest atoms' distances, Å": {"C": [2.4, 2.4, 2.4, 2.4, 2.4, 2.4]}, "guest's Bader charge, e": 0.57, "guest's Bader volume, Å³": 11.5, "guest's moment, μB": 0.0, "relaxation volume, Å³": 7.8, "those distances in the perfect crystal, Å": {"C": [2.24, 2.24, 2.24, 2.24, 2.24, 2.24]}, "guest's distance from the site, Å": 0.01, "largest move of a host atom, Å": 0.17, "strain energy of the fixed cell, eV": 0.04, "atoms around the guest (x y z from it, Å)": "C 0.00 -2.40 0.00; C -2.40 0.01 0.00; C 0.00 0.01 -2.40; C 0.01 0.01 2.40; C 2.40 0.01 0.01; C 0.01 2.40 0.01; Nb 2.24 0.02 2.24; Nb 0.02 2.25 2.25; Nb -2.25 -2.25 0.02; Nb 2.25 2.25 0.02; Nb -2.23 2.26 -0.01; Nb 0.02 -2.25 -2.25; Nb 2.27 0.00 -2.23; Nb -0.01 2.26 -2.23; Nb -2.23 0.00 2.27; Nb -0.01 -2.23 2.26; Nb 2.26 -2.24 -0.01; Nb -2.25 0.02 -2.25"}}}, "compared": {"Nb-rich (where C vacancies cost nothing)": {"each route's highest saddle over the guest on its lowest site, eV": {"by Nb vacancies": {"r²SCAN": 7.02, "optB86b-vdW": 7.18}}}, "C-rich": {"each route's highest saddle over the guest on its lowest site, eV": {"by Nb vacancies": {"r²SCAN": 6.95, "optB86b-vdW": 7.05}}}}, "notes_on_the_results": {"doubts": ["In PBEsol and RPBE, unlike r²SCAN, this ideal crystal would gain by forming vacancies or its elements at any chemical potentials, so they have no values at the limits. In PBEsol that may come only from a slight distortion of the perfect supercell.", "In r²SCAN the guest and a vacancy on the Nb sites still repel by 0.49 eV when 4.48 Å apart. If that comes from the cell's size, that site's solution, binding and activation energies are off by up to as much.", "The route by Nb vacancies has doubts, which its own record lists."]}, "run_times": ["r²SCAN relaxation of the perfect supercell, in our DFT code (128 atoms): 99 s on 16 vCPUs (AMD EPYC).", "r²SCAN single points at the full cutoff, on the fine mesh with a search for lower electronic states, and on the coarse mesh, in our DFT code (128 atoms): 658 s on 16 vCPUs (AMD EPYC).", "single points in PBEsol, RPBE, optB86b-vdW, in our DFT code (128 atoms): 96 s on 8 vCPUs (AMD EPYC).", "relaxations of a reference crystal or molecule in each functional, in our DFT code, 8 runs (1 to 8 atoms): 4 to 15 s each on 8 vCPUs (AMD EPYC).", "a search for single sites' forms with the learned potential PET-OMat-S 1.0, which only proposes structures (128 atoms): 81 s on 4 vCPUs (AMD EPYC).", "r²SCAN relaxations of one site, in our DFT code (128 atoms): 206 s on 8 vCPUs (AMD EPYC 9755).", "r²SCAN single points at the full cutoff, on the fine mesh with a search for lower electronic states, and on the coarse mesh, in our DFT code (128 atoms): 29 s on one H100.", "single points in PBEsol, RPBE, optB86b-vdW, in our DFT code (128 atoms): 10 s on one H100."]}